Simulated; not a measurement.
{"series": "RuF5* + Al* → RuF4* + AlF*, on the clean faces of conductors", "what_changes": "the face", "about": "These values are gathered from the members' own records, and the series may have further members that aren't given here. A pair of members is compared in the methods that have both. The methods disagree on it if two put it in opposite orders, each by more than any stated margin, and it's otherwise too close to tell if one is within that margin. Signs are counted likewise. A percentage is null where the mean size is within the margin. Agreement between methods doesn't show that they're right.", "quantities": [{"quantity": "the reaction's energy, in eV", "methods_and_checks": ["Plane-wave PAW DFT. rev-vdW-DF2 made the structures and vibrations, from starts that learned potentials proposed, and r²SCAN+rVV10, optB88-vdW and RPBE are single points on those structures. optB88-vdW is close kin to rev-vdW-DF2, so their agreement shows little, and RPBE has no dispersion, so it binds large fragments too weakly. A star marks what is adsorbed. Each fragment is alone in its cell on a clean face, where a film that grows is crowded and rough. Energies are electronic, with no zero-point energy unless they say so. Against 9 binding energies of H, O and small molecules on Ru, Rh and Ir, derived from measurements, the mean absolute error was 0.33 eV (29% of the mean size) in rev-vdW-DF2, 0.49 (43%) in r²SCAN+rVV10, 0.33 (29%) in optB88-vdW and 0.29 (25%) in RPBE. In rev-vdW-DF2, all of them were too strong. RPBE's error is mostly that of NH₃ and two alkanes, which it binds too weakly or not at all. In rev-vdW-DF2, 7 differences between them of over 0.2 eV (0.61 on average) were 25% off, and 100% had the right sign. So rev-vdW-DF2 missed our pass mark (0.2 eV and 25%, with differences under 50% off and 85% right in sign). Trends between faces are barely tested. No measured case had a halogen, a precursor or a large ligand, or was on Mo or a compound. In all 26 whole reactions that were checked against tabulated enthalpies (of metal halides, carbonyls and RuO₄), all four methods put the way from the gaseous precursor to the film too far uphill, by a mean 1.6 to 1.9 eV a molecule (47% to 57% of the mean size). Their spread doesn't show this error, and how it's shared among the steps is unknown."], "members": [{"member": "Ru(0001)", "rev-vdW-DF2": -1.99, "r²SCAN+rVV10": -2.01, "optB88-vdW": -2.08, "RPBE": -2.16}, {"member": "RuAl(100)", "rev-vdW-DF2": -1.86, "r²SCAN+rVV10": -1.92, "optB88-vdW": -1.91, "RPBE": -1.69}, {"member": "RuAl(110)", "note": "RuF4* has a moment, but r²SCAN+rVV10 would make the whole slab a magnet. So that method ran without spin, and its energy includes rev-vdW-DF2's change with spin, of -0.00 eV.", "rev-vdW-DF2": -2.07, "r²SCAN+rVV10": -2.1, "optB88-vdW": -2.1, "RPBE": -2.24}], "agreement": {"margin": 0.05, "all methods but RPBE": {"on_each_member's_sign": {"agree": 3, "disagree": 0}, "on_each_pair's_order": {"agree": 2, "disagree": 0, "too_close_to_tell": 1}}, "all methods": {"on_each_member's_sign": {"agree": 3, "disagree": 0}, "on_each_pair's_order": {"agree": 2, "disagree": 0, "too_close_to_tell": 1}}, "r²SCAN+rVV10 against rev-vdW-DF2": {"on_each_member's_sign": {"agree": 3, "disagree": 0}, "on_each_pair's_order": {"agree": 3, "disagree": 0}, "mean_difference": -0.0367, "mean_absolute_difference_as_percent_of_the_mean_size": 1.9, "mean_absolute_difference_in_changes_between_members_as_percent_of_their_mean_size": 19.0}, "optB88-vdW against rev-vdW-DF2": {"on_each_member's_sign": {"agree": 3, "disagree": 0}, "on_each_pair's_order": {"agree": 2, "disagree": 0, "too_close_to_tell": 1}, "mean_difference": -0.0567, "mean_absolute_difference_as_percent_of_the_mean_size": 2.9, "mean_absolute_difference_in_changes_between_members_as_percent_of_their_mean_size": 28.6}, "RPBE against rev-vdW-DF2": {"on_each_member's_sign": {"agree": 3, "disagree": 0}, "on_each_pair's_order": {"agree": 3, "disagree": 0}, "mean_difference": -0.0567, "mean_absolute_difference_as_percent_of_the_mean_size": 8.6, "mean_absolute_difference_in_changes_between_members_as_percent_of_their_mean_size": 161.9}}}, {"quantity": "the barrier, as the rise from the reactants to the highest of them, the top and the products, in eV", "methods_and_checks": ["Plane-wave PAW DFT. rev-vdW-DF2 made the structures and vibrations, from starts that learned potentials proposed, and r²SCAN+rVV10, optB88-vdW and RPBE are single points on those structures. optB88-vdW is close kin to rev-vdW-DF2, so their agreement shows little, and RPBE has no dispersion, so it binds large fragments too weakly. A star marks what is adsorbed. Each fragment is alone in its cell on a clean face, where a film that grows is crowded and rough. Energies are electronic, with no zero-point energy unless they say so. Against 15 barriers of small molecules on Ru, Rh, Ir and NiAl, derived from measurements (three are those of functionals that match molecular beams, one of them RPBE), the mean absolute error was 0.41 eV (46% of the mean size) in rev-vdW-DF2, 0.50 (55%) in r²SCAN+rVV10, 0.35 (39%) in optB88-vdW and 0.16 (18%) in RPBE. On average rev-vdW-DF2 put the 7 from the gas 0.56 eV (77%) too low, the 5 splittings on the surface 0.29 eV (31%) too low and the 3 recombinations 0.28 eV (22%) too high. In rev-vdW-DF2, 29 differences between them of over 0.2 eV (0.87 on average) were 58% off, and 86% had the right sign. So rev-vdW-DF2 missed our pass mark (0.2 eV and 25%, with differences under 50% off and 85% right in sign). RPBE met it. Trends between faces are barely tested. No measured case had a halogen, a precursor or a large ligand, or was on Mo or a silicide. In all 26 whole reactions that were checked against tabulated enthalpies (of metal halides, carbonyls and RuO₄), all four methods put the way from the gaseous precursor to the film too far uphill, by a mean 1.6 to 1.9 eV a molecule (47% to 57% of the mean size). Their spread doesn't show this error, and how it's shared among the steps is unknown."], "members": [{"member": "Ru(0001)", "note": "Further bonds part past its top.", "rev-vdW-DF2": 0.09, "r²SCAN+rVV10": 0.19, "optB88-vdW": 0.08, "RPBE": 0.15}, {"member": "RuAl(100)", "rev-vdW-DF2": 0.32, "r²SCAN+rVV10": 0.42, "optB88-vdW": 0.28, "RPBE": 0.49}, {"member": "RuAl(110)", "note": "RuF4* has a moment, but r²SCAN+rVV10 would make the whole slab a magnet. So that method ran without spin, and its energy includes rev-vdW-DF2's change with spin, of -0.00 eV.", "rev-vdW-DF2": 0.0, "r²SCAN+rVV10": 0.05, "optB88-vdW": 0.0, "RPBE": 0.0}], "agreement": {"margin": 0.05, "all methods but RPBE": {"on_each_member's_sign": {"agree": 2, "disagree": 0, "too_close_to_tell": 1}, "on_each_pair's_order": {"agree": 3, "disagree": 0}}, "all methods": {"on_each_member's_sign": {"agree": 2, "disagree": 0, "too_close_to_tell": 1}, "on_each_pair's_order": {"agree": 3, "disagree": 0}}, "r²SCAN+rVV10 against rev-vdW-DF2": {"on_each_member's_sign": {"agree": 2, "disagree": 0, "too_close_to_tell": 1}, "on_each_pair's_order": {"agree": 3, "disagree": 0}, "mean_difference": 0.0833, "mean_absolute_difference_as_percent_of_the_mean_size": 61.0, "mean_absolute_difference_in_changes_between_members_as_percent_of_their_mean_size": 15.6}, "optB88-vdW against rev-vdW-DF2": {"on_each_member's_sign": {"agree": 2, "disagree": 0, "too_close_to_tell": 1}, "on_each_pair's_order": {"agree": 3, "disagree": 0}, "mean_difference": -0.0167, "mean_absolute_difference_as_percent_of_the_mean_size": 12.2, "mean_absolute_difference_in_changes_between_members_as_percent_of_their_mean_size": 12.5}, "RPBE against rev-vdW-DF2": {"on_each_member's_sign": {"agree": 2, "disagree": 0, "too_close_to_tell": 1}, "on_each_pair's_order": {"agree": 3, "disagree": 0}, "mean_difference": 0.0767, "mean_absolute_difference_as_percent_of_the_mean_size": 56.1, "mean_absolute_difference_in_changes_between_members_as_percent_of_their_mean_size": 53.1}}}]}